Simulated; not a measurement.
{"formula": "BaGeN", "space_group": "C2/m", "property": "orbital make-up of the electronic states", "method": {"name": "r²SCAN, with Löwdin's projections of the states", "program": "our DFT code", "known_error": "In our tests on 61 crystals, our DFT code and VASP agreed within 0.05 eV on a centre and 1 point on a share nine times in ten, but another choice of orbitals often changes a share by 10 to 60% of itself, and typically moves a centre by 0.1 eV, or by 0.3 for an early metal's d and 0.7 for a metal's p."}, "notes": ["Our DFT code projects the states on free atoms' orbitals, made orthogonal by Löwdin's method, and our own script averages over energy, so counts and shares are approximate.", "A shell's centre is the mean energy of the middle 80% of its filled states, over all its element's atoms, and its marks are the means around their 10% and 90% points. Its count includes its share of the bonds, so a formally empty shell has one too.", "What a shell has below the lowest energy that is counted, as in the 2s bands of N, O and F, is left out, so its count can be short.", "Energies are from the Fermi level, and states are counted down to −12 eV, or −17 for Ba 5p and Ge 4s. A shell may have gaps between its marks, so its centre is a mean and needn't be a level. Weight in a distant band can pull a mark far out, and the centre too.", "Densities of states are of both spins, and are converged to about 5%, except beside narrow peaks and in dips. Those at the Fermi level are averaged over about 0.1 eV, so beside a steep edge they take in its tail.", "The rest of the states lies in shells that aren't named, such as most elements' outer s, or in no orbital, as between the atoms. Most metals' empty p shells aren't projected on, so their neighbours' counts and shares take in part of that weight.", "The empty d shell of Ba is projected on for the shares, and not for the counts.", "The d shell of Ba is wide enough to take in part of the neighbours' states, so its weight at the Fermi level can be too high.", "These states are calculated without spin–orbit coupling, which would split Ba 5p."], "caution": "The crystal's structure or ground state is in some doubt; see the notes after the results.", "values": {"filled_shells": {"Ba 5p": {"electrons_per_atom": 5.9, "centre_eV": -13.93, "lower_mark_eV": -14.3, "upper_mark_eV": -12.5}, "Ge 4s": {"electrons_per_atom": 1.5, "centre_eV": -8.44, "lower_mark_eV": -10.9, "upper_mark_eV": -4.4}, "Ge 4p": {"electrons_per_atom": 3.0, "centre_eV": -2.66, "lower_mark_eV": -7.2, "upper_mark_eV": -0.8}, "N 2p": {"electrons_per_atom": 3.6, "centre_eV": -5.82, "lower_mark_eV": -8.3, "upper_mark_eV": -0.9}}, "states_at_the_fermi_level_per_eV_per_atom": 0.13, "mean_states_per_eV_per_atom_in_ranges_from_the_fermi_level": {"−1.5 to 0 eV": 0.38, "−0.3 to 0 eV": 0.17, "0 to 0.3 eV": 0.11, "0 to 1.5 eV": 0.37}, "shares_at_the_fermi_level_percent": {"Ge 4p": 30, "N 2p": 29, "Ba 5d": 27, "Ge 4s": 2, "the rest": 12}, "states_at_the_fermi_level_per_eV_per_atom_of_its_element": {"Ba 5d": 0.11, "Ge 4s": 0.008, "Ge 4p": 0.12, "N 2p": 0.12}}, "structure": {"cell": {"a": 7.392, "b": 4.207, "c": 9.162, "beta": 101.19}, "sites": [["Ba", "4i", 0.0781, 0, 0.3016], ["Ge", "4i", 0.32, 0, 0.9478], ["N", "4i", 0.4205, 0, 0.4632]], "relaxed_in": "r²SCAN", "starting_structure": "a calculated one from the Alexandria database"}, "ground_state": {"method": "r²SCAN", "program": "our DFT code", "energy_above_hull_meV_per_atom": 77, "magnetic_order": "antiferromagnetic"}, "notes_on_the_results": {"notes": ["Within 1.5 eV of the Fermi level the density of states, per eV and atom and averaged over about 0.1 eV, is highest (0.63) at −0.85 eV. It stays above half of that from −1.83 to −0.58 eV, which reaches beyond those 1.5 eV. Within 1.5 eV of the Fermi level it is lowest (0.096) at +0.10 eV.", "The remaining notes are on the crystal's structure and ground state.", "Only some starts reach its moments, and DFT often gives such a metal moments that the real one lacks, so this one's may not be real.", "The ground state's bands, in r²SCAN, touch or overlap only slightly, and that functional can close a real gap."]}, "run_times": {"this_property": ["Our DFT code, r²SCAN single point with density of states, 2 runs (12 atoms, 180 k-points, 1,152-point k-mesh for the density of states, spin-polarised): 52 to 64 s each on 16 vCPUs (AMD EPYC).", "Of these, the runs added for the analysis of the shells (methods run: r²SCAN) used 17 vCPU-minutes.", "Of these, the runs added for the analysis of the Fermi level (methods run: r²SCAN) used 14 vCPU-minutes.", "A calculation may also rest on runs that weren't added for it."]}}